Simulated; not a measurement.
{"formula": "La6C2NSe3", "space_group": "C2/m", "property": "plasma frequency and Fermi velocity", "method": {"name": "r²SCAN", "program": "The DFT code and BoltzTraP2 26.3.1", "known_error": "In our tests on 28 metals, its plasma frequencies missed the measured ones by 13% in the median and were mostly too high, most of all in the magnets Fe and FeSn, at 1.7 and 2.6 times the measured."}, "notes": ["BoltzTraP2 interpolated the bands from 553 irreducible k-points. The sums over the Fermi surface are at 300 K, without spin–orbit coupling. The plasma frequency is Drude's, unscreened. All electrons are taken to have one mean free path λ, which isn't calculated. Correlations that make electrons heavier are left out."], "values": {"plasma_frequency_eV": 2.68, "rms_fermi_velocity_1e5_m_per_s": 5.42, "resistivity_times_mean_free_path_1e-16_ohm_m2": 37.7, "lowest_plasma_frequency_eV": 2.46, "highest_plasma_frequency_eV": 2.84, "resistivity_times_mean_free_path_along_best_axis_1e-16_ohm_m2": 34.0, "resistivity_times_mean_free_path_along_worst_axis_1e-16_ohm_m2": 42.6}, "structure": {"cell": {"a": 6.931, "b": 12.003, "c": 7.357, "beta": 108.3}, "sites": [["La", "4i", 0.2629, 0, 0.7922], ["La", "8j", 0.2347, 0.1658, 0.2069], ["C", "4g", 0, 0.3336, 0], ["N", "2a", 0, 0, 0], ["Se", "2d", 0, 0.5, 0.5], ["Se", "4h", 0, 0.1678, 0.5]], "relaxed_in": "r²SCAN", "starting_structure": "a calculated one from the Alexandria database"}, "ground_state": {"method": "r²SCAN", "program": "dft", "energy_above_hull_meV_per_atom": 28, "magnetic_order": "none"}, "notes_on_the_results": {"notes": ["The plasma frequency is 2.84 eV at 7° from the normal to the bc plane, 2.72 along b and 2.46 at 7° from c, with a root mean square of 2.68. On their own k-mesh, these sums have 0.23 states per eV and atom at the Fermi level.", "The resistivity times λ is 34.0 × 10⁻¹⁶ Ω m² normal to the bc plane, 37.3 along b and 42.6 along c, with a harmonic mean of 37.7."]}, "run_times": {"this_property": ["r²SCAN single point with band energies, 5 runs (12 atoms, 180 k-points): from 23 s (bands at 84 k-points) to 41 s (bands at 320 k-points) on 16 vCPUs (AMD EPYC), summing to 2.6 min.", "BoltzTraP2, band interpolation and Boltzmann transport, 3 runs (12 atoms, 3 bands): from 2 s (227 irreducible k-points) to 3 s (553 irreducible k-points) on 4 vCPUs (AMD EPYC), summing to 8 s.", "Together these used 43 vCPU-minutes."]}}